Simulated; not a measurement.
{"step": "Co(C2H5)Cl* → CoCl* + C2H5*", "face": "Co(0001)", "about": "Part of a network of reactions for the thermal atomic layer deposition of Co on itself. The slab was cut from the crystal at rev-vdW-DF2's lattice (a = 2.478, c = 4.003 Å), and is 6.0 Å thick, with its lowest 50% of atoms held. It's a magnet in rev-vdW-DF2, with up to 1.7 μB on an atom, and the learned potentials that proposed its structures take no spin. In rev-vdW-DF2's tests of this slab with Cl, CO and an adatom, a finer k-mesh than the energies' moved an energy of adsorption by up to 0.02 eV (1.2%), a wider cell (where the site was the same) by 0.01 eV (0.7%), and more held layers by 0.02 eV (0.9%), where the percentages are of those energies' mean size. r²SCAN+rVV10 makes the clean slab a stronger magnet than rev-vdW-DF2 does (1.80 μB an atom against 1.67), and can stand apart on it: counted from CH₄ and H₂, it puts a C atom 0.67 eV higher, against at most 0.13 on the pure metals without spin.", "method": "Plane-wave PAW DFT in our DFT code. rev-vdW-DF2 made the structures and vibrations, from starts that learned potentials proposed, and r²SCAN+rVV10, optB88-vdW and RPBE are single points on those structures. optB88-vdW is close kin to rev-vdW-DF2, so their agreement shows little, and RPBE has no dispersion, so it binds large fragments too weakly. A star marks what is adsorbed. Each fragment is alone in its cell on a clean face, where a film that grows is crowded and rough. Energies are electronic, with no zero-point energy unless they say so. The slab is Co64, with its lowest 32 atoms held, in a cell of 0.85 nm² by 22.5 Å, with a dipole correction. Its k-mesh is 2×2 shifted for structures and 3×3 shifted for energies, which are extrapolated from a Gaussian smearing of 0.2 eV. Each energy had a search for lower electronic states. rev-vdW-DF2's also tested for a magnet, and the other methods have spin only where it found one. Wavenumbers are with the slab held still, so by the reduced mass the stretch of a bond to one of its atoms is too low, by up to about half where that atom is much the lighter. Reactants and products are each at their lowest found, and apart, from runs that aren't among those timed here. Atoms count as bonded within 1.22 times the sum of their covalent radii plus 0.1 Å, and hollows of different stacking aren't told apart.", "search": "The learned potential PET-MAD began 18 scans and 40 guesses with the bonds half made, and refined the lowest, which it also tried at 24 other places. Another learned potential climbed from 32 copies of the lowest tops. DFT tried 4 of the lowest paths, and a lower one may exist. Moves between sites and conformers are taken to be faster than the step. One calculator jumped between all these structures, which is the likely cause of any warning on its trajectory's energy.", "known_errors": ["Against 15 barriers of small molecules on Ru, Rh, Ir and NiAl, derived from measurements (three are those of functionals that match molecular beams, one of them RPBE), the mean absolute error was 0.41 eV (46% of the mean size) in rev-vdW-DF2, 0.50 (55%) in r²SCAN+rVV10, 0.35 (39%) in optB88-vdW and 0.16 (18%) in RPBE. On average rev-vdW-DF2 put the 7 from the gas 0.56 eV (77%) too low, the 5 splittings on the surface 0.29 eV (31%) too low and the 3 recombinations 0.28 eV (22%) too high. In rev-vdW-DF2, 29 differences between them of over 0.2 eV (0.87 on average) were 58% off, and 86% had the right sign. So rev-vdW-DF2 missed our pass mark (0.2 eV and 25%, with differences under 50% off and 85% right in sign). RPBE met it. Trends between faces are barely tested. No measured case had a halogen, a precursor or a large ligand, or was on Mo or a silicide.", "In all 26 whole reactions that were checked against tabulated enthalpies (of metal halides, carbonyls and RuO₄), all four methods put the way from the gaseous precursor to the film too far uphill, by a mean 1.6 to 1.9 eV a molecule (47% to 57% of the mean size). Their spread doesn't show this error, and how it's shared among the steps is unknown.", "A random 162 steps were searched again on PET-MAD alone, about three times as hard and from another seed. In rev-vdW-DF2 its top was over 0.1 eV lower (about 14% of a typical barrier) in 24, and that much higher in 11. Only 10 of the lower ones were converged saddles that lead to the products, and those were at most 0.5 eV lower.", "As a test of the program alone, VASP made r²SCAN+rVV10 single points on the same structures for 1099 steps of smaller fragments without spin. Its barriers differed from our DFT code's by a mean 0.004 eV (0.6% of their mean size), and by at most 0.03."], "outcome": "The top is a saddle that was converged on DFT's forces, with a negative curvature along its mode. DFT relaxations from its two sides gave the structures before and after it. Those could stop at 0.05 eV/Å, so either may be a shelf and no true minimum.", "top_above_the_reactants_eV": {"rev-vdW-DF2": 0.51, "r²SCAN+rVV10": 0.46, "optB88-vdW": 0.5, "RPBE": 0.56, "range": "0.10 eV, 20% of their mean size (0.05 eV without RPBE)"}, "reaction_energy_eV": {"rev-vdW-DF2": 0.18, "r²SCAN+rVV10": -0.03, "optB88-vdW": 0.24, "RPBE": 0.08, "range": "0.27 eV, 204% of their mean size (0.27 eV without RPBE)", "signs": "too near zero to tell"}, "rates": {"about": "By transition-state theory, at kT/h over the highest in free energy of the top and the two sides, with no tunnelling, diffusion or count of equivalent paths. Where two fragments meet, a constant is per site, and is to be multiplied by both coverages. The adsorbate's atoms vibrate harmonically on a rigid slab, with imaginary modes and those under 50 cm⁻¹ raised to that, which understates the entropy of what is loosely bound.", "°C": [200, 300, 400], "forward": {"rev-vdW-DF2_zero_point_change_to_the_top_eV": -0.03, "rev-vdW-DF2_prefactor_over_the_top_at_300_°C_per_s": "5.2e+12", "log10_rate_constant_per_s": {"rev-vdW-DF2": [7.5, 8.5, 9.1], "r²SCAN+rVV10": [8.0, 8.9, 9.5], "optB88-vdW": [7.6, 8.6, 9.2], "RPBE": [7.0, 8.0, 8.7], "range": [1.0, 0.9, 0.8], "range_without_RPBE": [0.5, 0.4, 0.4]}}, "backward": {"rev-vdW-DF2_zero_point_change_to_the_top_eV": 0.0, "rev-vdW-DF2_prefactor_over_the_top_at_300_°C_per_s": "6.9e+12", "log10_rate_constant_per_s": {"rev-vdW-DF2": [9.2, 9.9, 10.3], "r²SCAN+rVV10": [7.5, 8.5, 9.2], "optB88-vdW": [10.0, 10.6, 10.9], "RPBE": [7.7, 8.6, 9.2], "range": [2.5, 2.1, 1.7], "range_without_RPBE": [2.5, 2.1, 1.7]}}}, "in_rev-vdW-DF2": {"apart": {"Co(C2H5)Cl*": "Co to 4 Co; C to 1 Co; Cl to 1 Co", "CoCl*": "Co to 3 Co", "C2H5*": "C to 3 Co; C to 1 Co"}, "along_the_path": {"before": {"eV_against_the_top_on_the_structures_mesh": -0.52, "parting_Co1–C2_Å": 1.96, "bonded": "Co to 4 Co; C to 1 Co; Cl to 1 Co"}, "top": {"eV_against_the_top_on_the_structures_mesh": 0.0, "parting_Co1–C2_Å": 2.75, "bonded": "Co to 4 Co; C to 1 Co; Cl to 1 Co"}, "after": {"eV_against_the_top_on_the_structures_mesh": -0.22, "parting_Co1–C2_Å": 3.95, "bonded": "Co to 3 Co; C to 3 Co; C to 1 Co; Cl to 1 Co"}}, "at_the_top": {"bonds_to_the_slab_Å": {"Co1–Co(s)": [2.21, 2.23, 2.47, 2.78], "C2–Co(s)": [2.02], "Cl9–Co(s)": [2.41]}, "own_bonds_Å": {"C2–H3": 1.14, "C2–H4": 1.11, "C2–C5": 1.53, "C5–H6": 1.1, "C5–H7": 1.11, "C5–H8": 1.1, "Co1–Cl9": 2.19}, "bader_charge_e": -0.46, "bader_charges_e": {"Co1": 0.36, "C2": -0.25, "H3": -0.03, "H4": -0.02, "C5": 0.02, "H6": -0.0, "H7": -0.02, "H8": 0.01, "Cl9": -0.53}, "work_function_eV": {"clean": 5.21, "with_it": 4.72}, "d_band_centre_of_the_bonded_atoms_when_clean_eV": -1.39, "moment_of_the_cell_μB": {"clean": 106.89, "with_it": 108.21}, "largest_move_of_a_slab_atom_Å": 0.19, "wavenumbers_cm-1": "146i 45 61 74 113 130 134 205 211 216 306 385 539 861 932 968 1150 1156 1353 1358 1401 1423 2523 2793 2845 2925 2989", "structure_Å": "Co1 0.00 0.00 1.71; C2 -0.39 -2.70 2.01; H3 -1.15 -3.55 1.96; H4 -0.98 -1.97 2.62; C5 0.81 -3.21 2.82; H6 1.56 -2.42 2.98; H7 1.33 -4.04 2.32; H8 0.48 -3.59 3.81; Cl9 0.02 2.02 2.57; Co(s) -1.30 0.18 -0.07; Co(s) 0.03 -1.94 0.19; Co(s) 1.35 0.17 -0.05; Co(s) 0.03 2.32 0.18"}}, "run_times": ["a search for a fragment's poses with the learned potential PET-MAD (73 atoms): 456 s on 16 vCPUs (AMD EPYC).", "a search for a step's saddles with the learned potential PET-MAD (73 atoms): 1,475 s on 16 vCPUs (Intel Xeon).", "rev-vdW-DF2 search for a saddle and its ends in our DFT code, with the learned potential PET-MAD choosing the steps, 2 runs (73 atoms): 903 to 3,626 s each on 16 vCPUs (AMD EPYC, Intel Xeon).", "rev-vdW-DF2 relaxation of a slab in our DFT code (64 atoms): 82 s on 16 vCPUs (Intel Xeon).", "rev-vdW-DF2 single point on a slab in our DFT code, with a search for lower electronic states, 3 runs (64 to 73 atoms): 138 to 526 s each on 16 vCPUs (Intel Xeon).", "r²SCAN+rVV10 single point on a slab in our DFT code, with a search for lower electronic states, 2 runs (64 to 73 atoms): 241 to 919 s each on 16 vCPUs (AMD EPYC, Intel Xeon).", "optB88-vdW single point on a slab in our DFT code, with a search for lower electronic states, 2 runs (64 to 73 atoms): 197 to 277 s each on 16 vCPUs (AMD EPYC, Intel Xeon).", "RPBE single point on a slab in our DFT code, with a search for lower electronic states, 2 runs (64 to 73 atoms): 124 to 320 s each on 16 vCPUs (AMD EPYC, Intel Xeon).", "searches for saddles and their ends with a learned potential, and not DFT (73 atoms): 30 s on one shared H100.", "rev-vdW-DF2 force constants of an adsorbate by finite differences in our DFT code, 2 runs (73 atoms): 546 to 684 s each on 16 vCPUs (AMD EPYC)."]}